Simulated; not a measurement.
{"formula": "ScPdZnAl", "space_group": "F-43m", "property": "relaxed structure and formation energy", "method": {"name": "r²SCAN", "program": "dft", "known_error": "On alloys and other crystals with few anions or none in our tests, it missed measured formation enthalpies by 0.05 eV per atom and volumes by 1.5% on average. Its competing phases and elements may have used any of our builds. Put on one zero, their energies agreed within 0.13 meV per atom in nine of ten, but about one magnetic run in fifty ended in another state."}, "notes": ["A learned potential took the relaxation's first steps, and DFT finished it. No distortion of lower symmetry was looked for, except any that an order of spins or orbitals brings, so the crystal may be unstable against one.", "The hull is built from a list of measured and predicted phases of these elements, in the same method. Most of those were relaxed by a learned potential and then loosely by DFT, which in a few left the potential's cell as it was.", "In our tests the cohesive energies of 22 transition metals missed by 0.4 eV per atom on average, and a compound carries its elements' errors in proportion.", "The states at the Fermi level are averaged over about 0.1 eV.", "Our list of phases has no other structure of this formula, so none was compared."], "structure": {"cell": {"a": 6.345}, "sites": [["Sc", "4a", 0, 0, 0], ["Pd", "4c", 0.25, 0.25, 0.25], ["Zn", "4d", 0.75, 0.75, 0.75], ["Al", "4b", 0.5, 0.5, 0.5]], "relaxed_in": "r²SCAN", "before_relaxation": {"source": "a calculated one from the Alexandria database", "space_group": "F-43m", "cell": {"a": 6.391}, "sites": [["Sc", "4a", 0, 0, 0], ["Pd", "4c", 0.25, 0.25, 0.25], ["Zn", "4d", 0.75, 0.75, 0.75], ["Al", "4b", 0.5, 0.5, 0.5]]}}, "values": {"formation_energy_eV_per_atom": -0.69, "energy_above_hull_meV_per_atom": 30, "cohesive_energy_eV_per_atom": 3.99, "band_gap_eV": 0.0, "states_at_fermi_level_per_eV_per_atom": 0.4, "unenhanced_sommerfeld_coefficient_mJ_per_K2_per_mol_of_atoms": 0.94, "density_g_per_cm3": 6.34, "volume_Å3_per_atom": 15.96, "magnetic_order": "none", "dimensions_of_bonding": 3, "is_polar": false, "nearest_neighbours_Å": {"Pd–Al": 2.75, "Sc–Pd": 2.75, "Sc–Zn": 2.75}, "neighbours": {"Sc": "4 Pd at 2.75 Å, 4 Zn at 2.75 Å and 6 Al at 3.17 Å", "Pd": "4 Al at 2.75 Å, 4 Sc at 2.75 Å and 6 Zn at 3.17 Å", "Zn": "4 Sc at 2.75 Å, 4 Al at 2.75 Å and 6 Pd at 3.17 Å", "Al": "4 Pd at 2.75 Å, 4 Zn at 2.75 Å and 6 Sc at 3.17 Å"}, "lowest_mixture_of_other_formulas": [{"formula": "ScPdAl", "space_group": "Pnma", "share_of_atoms": 0.5, "formation_energy_eV_per_atom": -0.893, "structure_is_by_analogy": true}, {"formula": "ScZn3", "space_group": "Pnma", "share_of_atoms": 0.333, "formation_energy_eV_per_atom": -0.359, "structure_is_by_analogy": true}, {"formula": "PdAl", "space_group": "P2_13", "share_of_atoms": 0.167, "formation_energy_eV_per_atom": -0.926, "structure_is_from": "the Materials Project"}], "energy_above_that_mixture_meV_per_atom": 30}, "notes_on_the_results": {"notes": ["The formation energy is relative to hcp Sc (ferromagnetic in r²SCAN, unlike the real metal; the moments lower that metal by about 40 meV per Sc atom), fcc Pd (ferromagnetic in r²SCAN, unlike the real metal; the moments lower that metal by about 10 meV per Pd atom), hcp Zn and fcc Al.", "No lower state came from starting with parallel or opposed spins."]}, "run_times": {"relaxation_and_ground_state": ["The learned potential PET-MAD, first guess at the structure, which DFT may not use (4 atoms): 10 s on 4 vCPUs (Intel Xeon).", "r²SCAN single point, 7 runs: from 4 s (4 atoms, 8×8×8 k-mesh, light settings) to 16 s (8 atoms, 256 k-points, spin-polarised, light settings) on 4 vCPUs (AMD EPYC), summing to 60 s.", "r²SCAN relaxation, 2 runs (4 atoms): 9 s (9×9×9 k-mesh, 5 steps) and 16 s (15×15×15 k-mesh, 3 steps) on 4 vCPUs (AMD EPYC).", "r²SCAN single point with band energies (4 atoms, 9×9×9 k-mesh, bands at 132 k-points): 9 s on 4 vCPUs (AMD EPYC).", "Together these used 6.9 vCPU-minutes."]}}